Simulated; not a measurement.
{"formula": "BaAgP", "space_group": "P6_3/mmc", "property": "electronic permittivity and Born charges", "method": {"name": "HSE06 perturbation theory, with the ions held, on the structure from r²SCAN+rVV10", "program": "dft", "known_error": "In our tests of HSE06 on 19 crystals without moments, the electronic permittivity was typically 2% from the measured one, and at worst 35% too low."}, "notes": ["The indices and the reflectance, at normal incidence, hold well below the gap and above the vibrations, and the polarisability is by Clausius and Mossotti's relation. A single permittivity is a mean over directions, and the single index and the reflectance follow from the mean electronic permittivity. The principal indices are listed lowest first, and the birefringence is their spread.", "Tensors have x along a and y in the plane of a and b, and a Born tensor is that of the atom at its site's listed position, with a row for each direction of the field.", "The structure's stability wasn't tested in HSE06."], "caution": "Some of these results are doubtful; see the notes after them.", "values": {"electronic_permittivity": 9.74, "refractive_index": 3.12, "principal_refractive_indices": [2.739, 3.295, 3.295], "birefringence": 0.556, "reflectance_below_the_gap": 0.265, "electronic_polarisability_Å3_per_formula_unit": 13.7, "electronic_permittivity_tensor": [[10.9, 0, 0], [0, 10.9, 0], [0, 0, 7.5]], "born_charges_e": [{"site": "Ba", "mean": 2.7, "tensor": [[2.46, 0, 0], [0, 2.46, 0], [0, 0, 3.19]]}, {"site": "Ag", "mean": 0.55, "tensor": [[0.97, 0, 0], [0, 0.97, 0], [0, 0, -0.29]]}, {"site": "P", "mean": -3.26, "tensor": [[-3.43, 0, 0], [0, -3.43, 0], [0, 0, -2.91]]}]}, "structure": {"cell": {"a": 4.483, "c": 8.865}, "sites": [["Ba", "2a", 0, 0, 0], ["Ag", "2c", "1/3", "2/3", 0.25], ["P", "2d", "1/3", "2/3", 0.75]], "relaxed_in": "r²SCAN+rVV10", "starting_structure": "a measured one from the Crystallography Open Database"}, "ground_state": {"method": "r²SCAN+rVV10", "program": "dft", "energy_above_hull_meV_per_atom": 0, "magnetic_order": "none"}, "notes_on_the_results": {"notes": ["Where the gap without exact exchange is narrow or closed, as it is here, HSE06's electronic permittivity can be far off.", "The remaining notes are on the crystal's structure and ground state.", "In r²SCAN+rVV10, a gap as narrow as this crystal's is often half the real one, or less."]}, "run_times": {"this_property": ["HSE06 single point (6 atoms, 75 k-points): 24 s on 16 vCPUs (Intel Xeon).", "HSE06 DFPT permittivity and Born charges with their ground state (6 atoms, 75 k-points, 1,536-point k-mesh for the field's response in a reduced basis, 18-point k-mesh for the exact exchange in that response): 8.1 min on 16 vCPUs (AMD EPYC).", "Together these used 2.3 vCPU-hours."]}}